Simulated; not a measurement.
{"formula": "Cu2Ga2TeSe3", "space_group": "C2", "property": "lattice thermal conductivity", "of": {"temperature_K": 600}, "method": {"name": "the phonons' Boltzmann equation with three-phonon, four-phonon and isotope scattering, and wave-like tunnelling between branches, on forces from r²SCAN", "program": "The DFT code, phono3py 4.13 and FourPhonon 1.3, with our own scripts for the force constants", "known_error": "In our tests near 300 K, some in PBEsol, crystals that were too anharmonic for this method or had imaginary modes came out at 0.3 to 4 times the measured value."}, "notes": ["Te and Se are ordered here on sites with like surroundings, over which a real sample may mix them at random. The conductivity is the ordered model's. Scattering by disorder is left out, so the disordered alloy's may be several times lower, above all where it mixes unlike masses.", "An element's sites are numbered in the order in which the structure lists them.", "Wavevectors q are in the reciprocal axes of the conventional cell.", "The values leave out spin–orbit coupling.", "The remaining notes are on the crystal's structure and ground state.", "r²SCAN puts Cu's and Ag's filled d levels too high, so such a compound's gap is typically 0.6 to 1.1 eV too narrow, and can close."], "caution": "Some of these results are doubtful; see the notes after them.", "structure": {"cell": {"a": 12.648, "b": 5.708, "c": 5.725, "beta": 116.41}, "sites": [["Cu", "4c", 0.1316, 0, 0.8688], ["Ga", "4c", 0.1282, 0.5232, 0.388], ["Te", "2a", 0, 0.2506, 0], ["Se", "2b", 0, 0.7701, 0.5], ["Se", "4c", 0.2498, 0.2641, 0.7513]], "relaxed_in": "r²SCAN", "starting_structure": "a calculated one from the Open Quantum Materials Database"}, "values": {"conductivity_W_per_m_K": null}, "ground_state": {"method": "r²SCAN", "program": "dft", "energy_above_hull_meV_per_atom": 14, "magnetic_order": "none"}, "notes_on_the_results": {"notes": ["The conductivity isn't settled, since in displacements as large as thermal motion's at 600 K the cubic forces are 30.2% of the harmonic ones, and we trust force constants of the lattice at rest only up to 30%. Its phonons' widths are on average 4.5% of their frequencies. The fitted force constants give no imaginary phonon.", "The solution itself came to 3.15 W/(m K), as a mean over directions. That and the figures below may be far off, and count as no values. In our tests, crystals that were too anharmonic mostly came out at 0.4 to 0.9 times their measured conductivities, but CuI at 4 times. The force constants were fitted to the forces in 178 randomly displaced supercells, with Born charges found by perturbation theory with r²SCAN.", "By direction, the solution came to 3.33 W/(m K) along a, 2.93 along b and 3.14 along c.", "The heat capacity is 1.77 MJ/(m³ K). In displacements as large as classical thermal motion's, the cubic forces are 30% of the harmonic ones. The strongest bonds set that figure, which says little of a loosely held atom. Over all the modes, most of which carry little heat, the phonons' widths are on average 4.5% of their frequencies, and would be 2.4% without four-phonon scattering. Four-phonon collisions make 22% of the scattering of those that carry the heat.", "Half of the heat is carried by phonons below 31 cm⁻¹, and nine tenths below 73, in a spectrum that reaches 251 and whose widest gap runs from 195 to 214. Half is carried by free paths of over 79 nm, in modes that hold 0.44% of the heat capacity. Half is carried by phonons that are faster than 2.4 km/s, and half by those that live longer than 30 ps. These medians follow whichever modes still carry the heat, so more scattering can raise them.", "By frequency, 23% of the heat is carried below 20 cm⁻¹, and from there, in steps of 10 cm⁻¹, the shares are 26, 17, 11, 8, 3, 3, 2 and 1%, with 4% above 100. By branch, counted from the lowest at each wavevector, the first 6 carry 36, 29, 22, 1, 2 and 2%, and the other 18 together 8%.", "These are the 8 modes with the largest shares of the heat on this mesh of 1,210 wavevectors, each with its number of equivalent wavevectors, its frequency, speed and lifetime, and their joint share: branch 3 at q = (1/5, 0, 0), ×2, 23 cm⁻¹, 3.9 km/s, 88 ps, 3.1%; branch 3 at q = (0, 1/11, 0), ×2, 22 cm⁻¹, 4.0 km/s, 79 ps, 2.8%; branch 1 at q = (0, 0, 1/11), ×2, 13 cm⁻¹, 2.6 km/s, 140 ps, 2.2%; branch 3 at q = (1/5, 1/11, 0), ×4, 35 cm⁻¹, 4.2 km/s, 31 ps, 2.1%; branch 3 at q = (1/5, 0, −1/11), ×2, 27 cm⁻¹, 4.3 km/s, 48 ps, 2.1%; branch 1 at q = (1/5, 0, −1/11), ×2, 12 cm⁻¹, 2.4 km/s, 160 ps, 2.1%; branch 1 at q = (1/5, 0, 0), ×2, 15 cm⁻¹, 2.6 km/s, 140 ps, 2.0%; branch 3 at q = (0, 0, 1/11), ×2, 25 cm⁻¹, 4.3 km/s, 48 ps, 2.0%. The modes nearest Γ also stand for the longer waves that the mesh misses, so their shares, and those of the lowest frequencies, depend on the mesh. The four-phonon rates are sampled at random, so the lifetime and share of a mode that is scattered mostly that way can be far off.", "It would be 29% higher without four-phonon scattering, the same with one isotope of each element, and 1% lower by relaxation times, which treat every collision as resisting the flow. Tunnelling between modes gives 5% of it, or 0.16 W/(m K), which is left out of the shares of the heat above. Our own correction for the longest sound waves, which phono3py's mesh samples poorly, gives 16% of the conductivity. In grains of 100 nm, whose walls scatter every phonon, it is 1.82 W/(m K), or 58% as much. Of the heat in those grains, tunnelling aside, half is carried below 43 cm⁻¹ and nine tenths below 90, and the lowest three branches carry 76%. With the bulk crystal's tunnelling, the conductivity within such a grain is 1.87 W/(m K) along a, 1.75 along b and 1.83 along c. Tunnelling isn't calculated again for the mean values without four-phonon scattering, with one isotope of each element and in grains, but is held at 0.16 W/(m K).", "By the fitted force constants, the lowest optical mode at Γ is 63 cm⁻¹, with 48% of its kinetic energy on Cu, 25% on Se (17% on Se2) and 17% on Te; and the lowest mode of the waves that double the cell, at q = (1/2, 1/2, 1/2), is 50 cm⁻¹, with 32% of its kinetic energy on Cu, 27% on Te, 26% on Se (17% on Se1) and 15% on Ga.", "At 600 K its phonons are strongly damped. Heat then also shifts their frequencies, which is left out, and can change the value by a third or more.", "A separate calculation of its harmonic spectrum, by frozen waves, found no imaginary mode at its own wavevectors."]}, "run_times": {"this_property": ["Drawing of randomly displaced supercells: 2 s on 4 vCPUs (AMD EPYC).", "r²SCAN single point, 100 runs: from 11 s (32 atoms, 12 k-points) to 41 s (40 atoms, 12 k-points) on 16 vCPUs, summing to 28 min.", "r²SCAN single point, 82 runs: from 21 s (24 atoms, 9 k-points) to 56 s (40 atoms, 6 k-points) on 4 vCPUs (AMD EPYC), summing to 50 min.", "r²SCAN DFPT permittivity and Born charges with their ground state (8 atoms, 200 k-points, further k-points of its own for the field's response): 3.7 min on 16 vCPUs (AMD EPYC).", "phono3py and FourPhonon, phonon Boltzmann transport with three-phonon scattering and randomly sampled four-phonon processes, after a fit of force constants to given forces (8 atoms, 1,210 three-phonon q-points): 4.3 min on 16 vCPUs (AMD EPYC).", "Together these used 13 vCPU-hours."]}}